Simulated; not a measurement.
{"material": "amorphous Si₅₉B₂₉Al₇Ba₅ oxide", "nominal_atomic_percent": {"Al": 2.53, "B": 10.47, "Ba": 1.81, "O": 63.9, "Si": 21.3}, "how_its_cells_were_made": "The learned potential PET-MAD-S 1.6 cooled 6 melts of about 100 atoms (starting temperature 4100 to 4500 K) at 110 to 120 K/ps, with its pressure corrected to DFT's, to 45% of their starting temperature, and then to 300 K in a few ps. VASP, in r²SCAN+rVV10 without spin, then relaxed each glass's atoms and volume at 0 K. Springs kept the hot anions from pairing. So fast a quench leaves more disorder than a real glass has, and the composition may really crystallise or unmix.", "caution": "Some of these results are doubtful; see the notes after them.", "cells": 6, "density": {"method": "The volume that VASP's r²SCAN+rVV10 gave after the learned potential's quench.", "known_error": "It was 4% from the measured density (root mean square) in 45 oxide glasses and dense films.", "g_per_cm3": 2.35}, "thermal_conductivity": {"method": "Calculated by the harmonic theory of Allen and Feldman, in r²SCAN+rVV10 without spin, by our plane-wave PAW DFT code. That relaxed each cell's atoms again at its volume, to 0.003 eV/Å, and found its force constants by perturbation theory, at 500 eV and Γ. They were interpolated to 4×4×4 wavevectors, with the long-ranged forces of the Born charges. A mode's diffusivity sums its couplings to the others by the heat flux, and we gave that sum's delta function a Gaussian's standard deviation of 1.5 to 1.7 meV, which is four spacings of the lower half of the modes. The modes have Bose–Einstein statistics, and the structure is frozen at every temperature. Anharmonicity, the long free paths of sound waves, any electrons' heat and a film's interfaces are left out.", "known_error": "It usually reads low, and it failed its check on films. For about 55 bulk oxide glasses at room temperature, it gave a median 0.8 of the measured value, and 0.65 to 1.1 for eight in ten. About a quarter of those were measured as diffusivities, which we multiplied by our own heat capacities. For 19 oxide and nitride films the median was 0.8 too, but that range was 0.5 to 1.6, and it predicted the changes between one laboratory's films no better than assuming none. In–Zn and In–Ga–Zn oxides read 0.45 to 0.75, and no oxide of Hf or Zr could be checked. Other temperatures are nearly unchecked, and the cold values can be much lower still, as Si₃N₄'s was at 100 K.", "numerical_tests": "In tests on three to fourteen oxide cells each, other k-points, a higher cutoff or HSE06 moved the value at 300 K by under 2%. Twice the atoms moved Al₂O₃'s by 2%, and SiO₂'s by −1 ± 8%. VASP's force constants, with our own sum, agreed within 3% in two cells.", "cautions": ["Some of these results are doubtful; see the notes after them."], "at_300_k_w_per_m_k": 0.748, "its_standard_error_over_the_cells": 0.02, "by_cell_at_300_k_w_per_m_k": {"1": 0.721, "2": 0.799, "3": 0.798, "4": 0.78, "5": 0.662, "6": 0.728}, "thermal_diffusivity_at_300_k_mm2_per_s": 0.45, "by_temperature_w_per_m_k": {"100 K": 0.383, "150 K": 0.522, "200 K": 0.621, "250 K": 0.693, "300 K": 0.748, "400 K": 0.825, "500 K": 0.875, "600 K": 0.909}, "notes_on_the_results": {"cautions": ["In cell 4, some interpolated modes away from Γ are imaginary, and are left out."]}}, "minimum_thermal_conductivity": {"method": "Cahill and Pohl's formula, for comparison, with the speeds of sound from Voigt's averages of VASP's r²SCAN+rVV10 elastic constants. For those a learned potential proposed how the ions follow a strain.", "known_error": "For about 75 oxides and nitrides, the value at 300 K was a median 1.0 times the measured one, and 0.7 to 1.6 for eight in ten. Such cells' Young's moduli average about a fifth under the measured ones, so the speeds are probably a tenth low.", "longitudinal_and_transverse_speeds_km_per_s": [4.75, 2.84], "at_300_k_w_per_m_k": 0.89, "at_high_temperature_w_per_m_k": 0.98}, "thermodynamics": {"method": "Our harmonic sums over the same r²SCAN+rVV10 modes of our DFT code, at constant volume.", "known_error": "They weren't checked against measurements. They leave out anharmonicity, expansion, the glass transition and the configurational entropy.", "heat_capacity_j_per_g_k": {"100 K": 0.271, "150 K": 0.407, "200 K": 0.523, "250 K": 0.622, "300 K": 0.706, "400 K": 0.838, "500 K": 0.932, "600 K": 0.997}, "vibrational_entropy_at_300_k_j_per_k_and_mole_of_atoms": 14.8, "zero_point_energy_mev_per_atom": 108.0}, "vibrations": {"method": "Our sums over the same harmonic r²SCAN+rVV10 modes and Allen–Feldman diffusivities of our DFT code, with the cells pooled. A participation ratio is 1 where all atoms share a mode's energy equally.", "known_error": "They weren't checked against measurements. In four cells of various glasses, VASP's wavenumbers agreed within about 5 cm⁻¹ (root mean square). So small a cell describes the lowest band poorly, and overstates a localised mode's participation ratio.", "columns": ["per cent of the modes", "their mean diffusivity in mm²/s", "per cent of the conductivity at 300 K", "their mean participation ratio at Γ", "per cent of the infrared intensity at Γ, by the Born charges of every cell"], "by_wavenumber_per_cm": {"0 to 100": [8.1, 0.705, 21.5, 0.32, 0.2], "100 to 200": [11.6, 0.609, 26.0, 0.43, 0.4], "200 to 300": [10.5, 0.518, 18.4, 0.44, 0.7], "300 to 400": [11.3, 0.419, 14.3, 0.45, 3.0], "400 to 500": [10.2, 0.313, 8.4, 0.43, 7.4], "500 to 600": [5.9, 0.253, 3.3, 0.34, 3.2], "600 to 700": [6.9, 0.251, 3.1, 0.27, 3.8], "700 to 800": [6.5, 0.263, 2.5, 0.29, 4.7], "800 to 900": [4.5, 0.112, 0.6, 0.17, 4.6], "900 to 1000": [3.9, 0.078, 0.3, 0.12, 8.4], "1000 to 1100": [6.5, 0.14, 0.6, 0.14, 21.8], "1100 to 1200": [6.3, 0.202, 0.6, 0.16, 14.2], "1200 to 1300": [2.2, 0.142, 0.1, 0.08, 7.3], "1300 to 1400": [3.2, 0.2, 0.2, 0.08, 11.5], "1400 to 1500": [2.0, 0.221, 0.1, 0.07, 7.3], "1500 to 1600": [0.3, 0.065, 0.0, 0.04, 0.5], "2000 to 2100": [0.2, 0.035, 0.0, 0.02, 0.9]}}, "dielectric_response": {"method": "Perturbation theory in r²SCAN+rVV10 by our DFT code, on a shifted 2×2×2 mesh, with the ions' part from the harmonic modes at Γ. One soft mode can dominate that part in a cell, so these are medians over every cell.", "known_error": "These weren't themselves checked against measurements. In 356 oxide cells both constants were a median 2% above those of a method in VASP, whose static constant erred by about 25% against measured oxides. That one was 1.6 to 1.8 times too high for five of nine films with much La or Zr, and only 0.4 to 0.6 of the four highest measured constants, those of Nb₂O₅, SrTa₂O₆, LaLuO₃ and a bismuth borate.", "electronic_dielectric_constant": 2.19, "static_dielectric_constant": 4.67, "mean_born_charges_e": {"Al": 2.68, "B": 2.2, "Ba": 2.54, "O": -1.61, "Si": 3.21}}, "notes_on_the_results": {"caution": ["In these cells, as last relaxed in r²SCAN+rVV10 by our DFT code, boron has only two neighbours within 2 Å at 3 of 63 sites. The learned potential's fast quench often leaves such atoms, which a real glass needn't have. In r²SCAN+rVV10, cells with them typically have a harmonic mode at 1,800 to 2,100 cm⁻¹, which cells without them lack."]}, "run_times": ["r²SCAN+rVV10 relaxation, perturbation theory with a field and Allen–Feldman sums in our DFT code, 6 runs (97 to 103 atoms): 352 to 604 s each on 16 vCPUs (AMD EPYC)."]}